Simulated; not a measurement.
{"formula": "CdPdTeO6", "space_group": "P-31c", "property": "effective masses", "method": {"name": "r²SCAN without spin–orbit coupling or phonons, as the bare bands' conductivity masses, averaged over each edge's carriers at 300 K", "program": "The DFT code and BoltzTraP2 26.3.1"}, "notes": ["A carrier's mass is the harmonic mean over directions.", "The distance to the next band is the least at one k-point, among the states within 0.1 eV of the edge.", "Coordinates of k are in the reciprocal axes of the conventional cell.", "The remaining notes are on the crystal's structure and ground state.", "The gap of an oxide of Zn, Cd, In or tetravalent Sn in r²SCAN is often half the real one."], "caution": "Some of these results are doubtful; see the notes after them.", "structure": {"cell": {"a": 5.164, "c": 9.677}, "sites": [["Cd", "2b", 0, 0, 0], ["Pd", "2c", "1/3", "2/3", 0.25], ["Te", "2d", "2/3", "1/3", 0.25], ["O", "12i", 0.0084, 0.3677, 0.6393]], "relaxed_in": "r²SCAN", "starting_structure": "a calculated one from the Alexandria database"}, "values": {"electron_mass_mₑ": 1.7, "electron_masses_by_direction_mₑ": {"in the ab plane": 1.5, "along c": 2.4}, "electron_density_of_states_mass_mₑ": 5.3, "effective_density_of_conduction_states_at_300_K_per_cm3": 3.1e+20, "conduction_bottom_at": "near k = (0.22, 0.22, 0.45)", "distance_to_the_next_conduction_band_eV": 0.09, "hole_mass_mₑ": 3.5, "hole_masses_by_direction_mₑ": {"in the ab plane": 4.6, "along c": 2.4}, "hole_density_of_states_mass_mₑ": 9.1, "effective_density_of_valence_states_at_300_K_per_cm3": 6.9e+20, "valence_top_at": "near k = (0.57, −0.28, 0.38)", "distance_to_the_next_valence_band_eV": 0.0}, "ground_state": {"method": "r²SCAN", "program": "dft", "energy_above_hull_meV_per_atom": 0, "magnetic_order": "none"}, "notes_on_the_results": {"on_the_method": {"known_error": "We have no test on bands as narrow as its holes', whose masses depend strongly on the functional, and whose real carriers often hop as small polarons."}}, "run_times": {"this_property": ["r²SCAN single point with band energies, 2 runs (18 atoms, 48 k-points): 9 s (bands at 2 k-points) and 18 s (bands at 40 k-points) on 4 vCPUs (Intel Xeon).", "r²SCAN single point with band energies, 4 runs (18 atoms, 48 k-points): from 6 s (bands at 122 k-points) to 17 s (bands at 320 k-points) on 16 vCPUs (AMD EPYC), summing to 52 s.", "BoltzTraP2, band interpolation and Boltzmann transport (18 atoms, 8 bands, 354 irreducible k-points): 16 s on 4 vCPUs (AMD EPYC).", "Together these used 17 vCPU-minutes."]}}